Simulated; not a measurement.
{"material": "amorphous Si₂₂Ge₁₉Se₄₅S₁₄", "family": "infrared chalcogenide glasses", "design": {"base": "Se", "second": "Si", "second_percent": 22, "third": "Ge", "third_percent": 19, "fourth": "S", "fourth_percent": 14}, "nominal_atomic_percent": {"Ge": 19.0, "S": 14.0, "Se": 45.0, "Si": 22.0}, "method": "One cell of this glass, which learned potentials quenched from the melt and DFT then relaxed. One cell's values scatter about the glass's. The melts were cooled under a load, which was chosen to bring six trial glasses near their measured densities. So fast a quench leaves more disorder than a real glass has, and the composition may really crystallise or unmix. VASP then calculated the cells in r²SCAN+rVV10 at one k-point, without spin. A cell counts as relaxed if no force is over 0.15 eV/Å. A learned potential proposes how the ions follow a strain or a field, and directions in which it slides are pinned. That can leave one cell's modulus a fifth too high. The moduli are Voigt's averages, an upper bound. Neighbours are counted within 0.4 Å of the sum of their covalent radii but not across four-membered rings, and their means are over the atoms. The mean bond length averages each kind of bond's median. The formation energy is from the elements' crystals and molecules, whose runs had their own cutoff and k-meshes, with no correction. The electrons' responses are plain r²SCAN's. The spectrum is of independent electrons on a finer mesh, with the empty bands raised by HSE06's shift. Tauc's line is fitted where α is 100,000 to 400,000 per cm. The index is at 1550 nm, from that spectrum alone. The index leaves out the defects' absorption, below the Tauc gap or under 0.25 eV in r²SCAN. A nearly gapless cell's index can be a fifth from the others'.", "check_against_measurements": {"summary": "Against measurements on chalcogenide films and glasses, this method's mean error, and its root-mean-square error in a change, were: density 3% low and 4% (32 cases, and 1 with no value); Young's modulus 14% low and 20% (32 cases); index 7% high and 11% (18 cases); dielectric constant κ 4% high and 24% (8 cases, and 2 with no value); Tauc gap 22% low and 29% (27 cases). Over amorphous materials of all sorts, they were 1% high and 2% for 50 bond lengths, and 1% high and 13% for 53 coordination numbers. Between like materials the Tauc gap did no better than predicting no change. There were too few cases to judge dielectric constant κ. No formation energy or thermal conductivity was compared.", "properties": {"density": {"bar": "met", "least_change_taken_as_resolved": "10%"}, "Young's modulus": {"bar": "missed, with an error in a change of 20%, against a bar of 13% and 44% for predicting no change", "least_change_taken_as_resolved": "22%"}, "refractive index": {"bar": "missed, with an error in a change of 11%, against a bar of 3.5% and 22% for predicting no change", "least_change_taken_as_resolved": "13%"}, "mean bond length": {"bar": "missed, with an error in a change of 2.7% among films, against a bar of 2% and 22% for predicting no change", "least_change_taken_as_resolved": "4%"}, "mean coordination number": {"bar": "missed, with an error in a change of 13% (15% among films), against a bar of 10% and 69% for predicting no change", "least_change_taken_as_resolved": "17%"}}, "failed": {"Tauc gap, between like materials": "an error in a change of 29%, against a bar of 9% and 24% for predicting no change"}}, "atoms_in_the_cell": {"Ge": 19, "S": 14, "Se": 45, "Si": 22}, "density_g_per_cm3": 3.636, "youngs_modulus_gpa": 18.343, "mean_coordination": 2.74, "mean_bond_length_angstrom": 2.352, "formation_energy_ev_per_atom": -0.331, "bulk_modulus_gpa": 14.542, "shear_modulus_gpa": 7.111, "failures": [], "structure_from_the_learned_potential": {"cubic_cell_side_angstrom": 13.93, "positions_angstrom": {"Ge": [[6.211, 2.467, 1.166], [7.603, 0.471, 0.373], [5.396, 5.393, 3.067], [8.267, 2.506, 11.22], [3.267, 6.347, 4.026], [8.93, 8.226, 10.859], [3.87, 6.774, 11.676], [10.126, 3.31, 4.845], [8.95, 0.15, 12.1], [2.893, 1.481, 4.165], [10.259, 13.79, 4.698], [13.132, 13.196, 12.836], [4.822, 1.552, 5.765], [2.217, 8.472, 3.076], [12.317, 2.823, 11.771], [11.875, 9.045, 2.892], [6.035, 7.241, 1.454], [10.371, 11.296, 13.088], [11.649, 2.45, 1.387]], "S": [[2.481, 11.496, 10.268], [0.111, 11.943, 4.812], [7.915, 10.31, 11.156], [10.625, 5.44, 8.385], [5.097, 3.847, 5.627], [0.995, 9.842, 7.599], [2.349, 1.28, 13.602], [13.89, 1.194, 11.027], [0.03, 9.407, 12.076], [9.927, 11.448, 4.64], [10.998, 2.422, 6.902], [12.641, 6.297, 11.256], [4.808, 9.186, 1.549], [2.213, 3.489, 7.657]], "Se": [[4.59, 9.477, 12.177], [2.425, 6.928, 13.764], [0.73, 1.466, 5.269], [13.416, 0.809, 1.954], [3.078, 13.299, 2.977], [5.17, 9.394, 8.632], [7.774, 2.816, 8.867], [11.375, 8.915, 9.491], [11.107, 1.01, 13.17], [3.22, 9.993, 4.689], [13.165, 7.712, 1.204], [8.47, 10.198, 1.499], [9.798, 6.885, 2.649], [3.431, 6.819, 6.387], [6.2, 1.417, 3.51], [0.08, 8.429, 4.484], [4.132, 4.1, 1.318], [3.078, 12.737, 6.839], [6.922, 6.931, 13.093], [6.39, 12.98, 9.382], [4.94, 4.815, 9.144], [8.339, 10.653, 7.562], [8.384, 4.94, 5.668], [10.703, 8.037, 6.015], [1.399, 4.836, 3.816], [10.105, 13.719, 9.053], [9.478, 4.511, 11.936], [10.382, 8.613, 12.931], [2.256, 7.714, 9.956], [6.156, 3.301, 12.244], [9.228, 13.629, 2.196], [7.941, 4.131, 1.484], [8.086, 0.353, 6.227], [13.437, 3.799, 13.906], [5.823, 12.822, 0.589], [3.512, 1.308, 10.262], [13.704, 6.583, 7.66], [1.871, 4.24, 11.274], [1.816, 10.66, 0.717], [11.801, 11.932, 11.237], [12.265, 11.25, 0.984], [7.308, 8.333, 4.744], [13.844, 13.206, 8.206], [12.085, 4.817, 4.785], [6.349, 11.811, 4.176]], "Si": [[3.458, 9.568, 10.174], [7.919, 8.238, 2.537], [5.328, 13.326, 2.768], [3.177, 3.462, 9.548], [13.73, 9.656, 0.241], [8.247, 12.842, 8.064], [12.095, 6.691, 9.239], [1.842, 1.965, 11.658], [3.878, 4.731, 7.096], [9.361, 1.565, 7.821], [7.633, 4.775, 13.241], [9.093, 6.894, 4.864], [2.363, 3.216, 2.567], [11.741, 6.066, 6.611], [8.424, 11.714, 3.185], [1.648, 11.74, 8.321], [0.913, 2.252, 0.975], [6.879, 10.729, 9.343], [3.258, 8.963, 0.102], [1.121, 10.183, 5.484], [12.195, 8.37, 11.57], [0.963, 13.374, 6.179]]}}, "structure_relaxed_by_dft": {"cubic_cell_side_angstrom": 13.993, "positions_angstrom": {"Ge": [[6.017, 2.333, 1.037], [7.793, 0.596, 0.454], [5.292, 5.424, 2.843], [8.431, 2.449, 11.392], [3.262, 6.396, 4.109], [8.954, 8.294, 10.831], [3.887, 6.748, 11.717], [10.121, 3.359, 4.908], [9.044, 0.048, 12.23], [2.906, 1.463, 4.123], [10.346, 13.798, 4.782], [13.317, 13.334, 12.922], [4.849, 1.466, 5.72], [2.119, 8.48, 3.006], [12.29, 2.756, 11.87], [11.9, 9.146, 2.829], [6.08, 7.336, 1.427], [10.5, 11.389, 13.104], [11.557, 2.601, 1.356]], "S": [[2.511, 11.458, 10.299], [0.144, 11.969, 4.843], [7.986, 10.398, 11.155], [10.671, 5.476, 8.386], [5.168, 3.788, 5.627], [1.073, 9.819, 7.605], [2.257, 1.397, 13.764], [13.95, 1.179, 11.128], [13.971, 9.434, 12.07], [9.97, 11.476, 4.687], [11.101, 2.476, 6.929], [12.657, 6.322, 11.256], [4.777, 9.214, 1.532], [2.266, 3.461, 7.672]], "Se": [[4.67, 9.425, 12.206], [2.352, 7.011, 13.72], [0.749, 1.406, 5.297], [13.314, 1.011, 2.08], [3.134, 13.33, 2.921], [5.228, 9.454, 8.666], [8.013, 2.845, 9.033], [11.417, 8.955, 9.505], [11.168, 0.942, 13.34], [3.203, 9.95, 4.647], [13.18, 7.781, 1.149], [8.552, 10.25, 1.508], [9.782, 6.902, 2.654], [3.562, 6.798, 6.473], [6.234, 1.402, 3.504], [13.989, 8.477, 4.479], [3.85, 4.296, 1.264], [3.144, 12.735, 6.85], [6.966, 6.907, 13.173], [6.447, 13.083, 9.398], [4.994, 4.725, 9.187], [8.334, 10.745, 7.538], [8.382, 5.025, 5.73], [10.726, 8.088, 6.03], [1.459, 4.781, 4.146], [10.221, 13.698, 8.971], [9.599, 4.445, 12.351], [10.389, 8.682, 12.94], [2.319, 7.701, 9.944], [6.266, 3.261, 12.296], [9.384, 13.672, 2.263], [7.637, 4.143, 1.679], [8.127, 0.462, 6.248], [13.401, 3.895, 13.96], [5.988, 12.952, 0.569], [3.495, 1.333, 10.421], [13.747, 6.601, 7.655], [1.782, 4.266, 11.263], [1.845, 10.731, 0.578], [11.993, 12.083, 11.307], [12.364, 11.302, 0.981], [7.332, 8.42, 4.751], [0.004, 13.206, 8.264], [12.072, 4.875, 4.751], [6.396, 11.857, 4.154]], "Si": [[3.511, 9.552, 10.207], [7.952, 8.309, 2.556], [5.395, 13.394, 2.734], [3.167, 3.455, 9.589], [13.806, 9.703, 0.172], [8.281, 12.945, 8.038], [12.139, 6.724, 9.237], [1.808, 2.022, 11.785], [3.97, 4.658, 7.109], [9.503, 1.572, 7.864], [7.62, 4.734, 13.449], [9.105, 6.957, 4.893], [2.294, 3.301, 2.645], [11.762, 6.11, 6.608], [8.486, 11.774, 3.214], [1.723, 11.719, 8.329], [0.8, 2.384, 1.067], [6.921, 10.823, 9.358], [3.264, 9.0, 0.034], [1.121, 10.181, 5.489], [12.209, 8.39, 11.59], [1.022, 13.388, 6.204]]}}, "run_times": ["melt and quench on a learned NEP in LAMMPS, and an anneal on PET-MAD-S 1.6, 6 runs (100 atoms): 760 to 1,229 s each on 4 vCPUs (AMD EPYC, Intel Xeon).", "r²SCAN+rVV10 relaxation in VASP, 6 runs (100 atoms): 647 to 1,051 s each on 16 vCPUs (AMD EPYC).", "r²SCAN response to a field in VASP, 3 runs (100 atoms): 1,634 to 2,066 s each on 16 vCPUs (AMD EPYC).", "r²SCAN+rVV10 force constants in VASP, 3 runs (100 atoms): 495 to 688 s each on 16 vCPUs (AMD EPYC, Intel Xeon).", "r²SCAN+rVV10 elastic constants in VASP, 6 runs (100 atoms): 790 to 1,289 s each on 16 vCPUs (AMD EPYC, Intel Xeon).", "HSE06 levels in VASP, 4 runs (100 atoms): 121 to 217 s each on 16 vCPUs (AMD EPYC, Intel Xeon).", "r²SCAN optical spectrum in VASP, 4 runs (100 atoms): 442 to 619 s each on 16 vCPUs (AMD EPYC, Intel Xeon).", "r²SCAN response to a field in VASP, with no result: 126 s on 16 vCPUs (AMD EPYC)."]}